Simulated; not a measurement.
{"formula": "C2H3KN8O2", "space_group": "P-1", "property": "relaxed structure and formation energy", "method": {"name": "r²SCAN+rVV10", "program": "dft", "known_error": "On molecular and organic crystals with hydrogen in our tests, none with a Hubbard U, it put 14 formation energies 0.1 eV per atom below their measured enthalpies, and made volumes 5% too small, on average. Its competing phases and elements may have used one too. Put on one zero, their energies agreed within 0.13 meV per atom in nine of ten, but about one magnetic run in fifty ended in another state."}, "notes": ["The hull is built from a list of measured and predicted phases of these elements, in the same method. Most of those were relaxed by a learned potential and then loosely by DFT, which in a few left the potential's cell as it was.", "An organic compound can lie far above the hull and still keep, since its bonds change only over high barriers.", "The groups are judged by their atoms' distances, and leave out bonds to metals.", "A label such as C1 counts that element's sites, in the structure's order.", "The formation energy is relative to bcc K, graphite, O₂ molecules, N₂ molecules and H₂ molecules.", "Our list of phases has no other structure of this formula, so none was compared.", "The gap in r²SCAN+rVV10 is typically 20 to 30% too narrow, by our tests."], "caution": "Some of these results are doubtful; see the notes after them.", "structure": {"cell": {"a": 4.584, "b": 6.789, "c": 11.375, "alpha": 83.32, "beta": 86.68, "gamma": 74.77}, "sites": [["K", "2i", 0.0827, 0.2133, 0.1132], ["C", "2i", 0.411, 0.7886, 0.5309], ["C", "2i", 0.4933, 0.2531, 0.6771], ["O", "2i", 0.2426, 0.3794, 0.8863], ["O", "2i", 0.3624, 0.8191, 0.0261], ["N", "2i", 0.2197, 0.3715, 0.6593], ["N", "2i", 0.2294, 0.8797, 0.616], ["N", "2i", 0.3312, 0.3339, 0.4262], ["N", "2i", 0.3304, 0.8239, 0.4141], ["N", "2i", 0.3581, 0.3183, 0.3092], ["N", "2i", 0.364, 0.8109, 0.2178], ["N", "2i", 0.3823, 0.808, 0.7156], ["N", "2i", 0.4981, 0.2544, 0.8805], ["H", "2i", 0.0889, 0.4284, 0.7281], ["H", "2i", 0.1218, 0.9282, 0.3951], ["H", "2i", 0.1439, 0.4061, 0.5751]], "relaxed_in": "r²SCAN+rVV10", "before_relaxation": {"source": "a measured one from the Crystallography Open Database", "space_group": "P-1", "cell": {"a": 4.679, "b": 7.031, "c": 11.409, "alpha": 83.47, "beta": 86.84, "gamma": 73.25}, "sites": [["K", "2i", 0.0744, 0.2142, 0.1141], ["C", "2i", 0.416, 0.786, 0.5329], ["C", "2i", 0.489, 0.253, 0.678], ["O", "2i", 0.241, 0.3754, 0.8851], ["O", "2i", 0.363, 0.8244, 0.0257], ["N", "2i", 0.227, 0.371, 0.66], ["N", "2i", 0.23, 0.8807, 0.6147], ["N", "2i", 0.325, 0.3367, 0.4247], ["N", "2i", 0.336, 0.8249, 0.4142], ["N", "2i", 0.357, 0.3199, 0.3064], ["N", "2i", 0.365, 0.8131, 0.2163], ["N", "2i", 0.376, 0.8125, 0.7142], ["N", "2i", 0.494, 0.2507, 0.8815], ["H", "2i", 0.09, 0.395, 0.71], ["H", "2i", 0.13, 0.89, 0.387], ["H", "2i", 0.14, 0.387, 0.583]]}}, "values": {"formation_energy_eV_per_atom": -0.208, "energy_above_hull_meV_per_atom": 365, "cohesive_energy_eV_per_atom": 4.42, "band_gap_eV": 2.83, "gap_is_direct": true, "least_direct_gap_eV": 2.83, "density_g_per_cm3": 2.06, "volume_Å3_per_atom": 10.6, "magnetic_order": "none", "covalent_groups_of_non_metals_per_formula_unit": {"C2H3N8O2": 1}, "dimensions_of_bonding": 3, "is_polar": false, "nearest_neighbours_Å": {"N–H": 1.01, "O–N": 1.25, "C–N": 1.31, "N–N": 1.31, "K–O": 2.72}, "neighbours": {"K": "5 O at 2.72 to 2.91 Å and 3 N (1 at 2.82, 1 at 2.85 and 1 at 2.87 Å) [3 more N at 3.18 to 3.25 Å]", "C1 and C2": "3 N at 1.31 to 1.38 Å", "O1": "1 N at 1.26 Å and 2 K at 2.78 and 2.83 Å", "O2": "1 N at 1.25 Å and 3 K (1 at 2.72, 1 at 2.89 and 1 at 2.91 Å)", "N1": "2 H at 1.01 and 1.02 Å (121° apart) and 1 C at 1.31 Å", "N2 and N3": "1 C at 1.33 to 1.34 Å and 1 N at 1.34 Å (C–N–N 104°)", "N4": "1 H at 1.05 Å and 2 C at 1.35 and 1.38 Å (C–N–C 125°)", "N5 and N7": "2 N at 1.31 to 1.34 Å (110° apart) and 1 K at 2.82 to 2.87 Å", "N6": "1 N at 1.32 Å, 1 C at 1.37 Å (N–N–C 119°) and 1 K at 2.85 Å", "N8": "2 O at 1.25 and 1.26 Å and 1 N at 1.32 Å", "H1": "1 N at 1.01 Å, facing 1 O at 1.93 Å (N–H···O 121°)", "H2 and H3": "1 N at 1.02 to 1.05 Å, facing 1 N at 1.79 to 1.91 Å (N–H···N 132 to 171°)"}, "lowest_mixture_of_other_formulas": [{"formula": "K2C3O3N3H", "space_group": "Cmcm", "share_of_atoms": 0.375, "formation_energy_eV_per_atom": -1.063}, {"formula": "N2", "space_group": "P4_2/mnm", "share_of_atoms": 0.333, "formation_energy_eV_per_atom": -0.047, "structure_is_from": "the Materials Project"}, {"formula": "NH4CH2O2N", "space_group": "Ibam", "share_of_atoms": 0.172, "formation_energy_eV_per_atom": -0.731, "structure_is_from": "the Materials Project"}, {"formula": "C3H6N6", "space_group": "P2_1/c", "share_of_atoms": 0.078, "formation_energy_eV_per_atom": -0.23}, {"formula": "NH3", "space_group": "P2_13", "share_of_atoms": 0.042, "formation_energy_eV_per_atom": -0.365, "structure_is_from": "the Materials Project"}], "energy_above_that_mixture_meV_per_atom": 365}, "measured": ["Measured at 293 K: a = 4.679 Å, b = 7.031 Å, c = 11.409 Å, α = 83.47°, β = 86.84° and γ = 73.25° (Acta Crystallographica B, 2005; COD 2100219). The relaxed volume is 5.0% smaller. In the measured cell, the relaxed fractional coordinates put every atom but H within 0.04 Å of its measured place, and every H within 0.33 Å. A measured place of H is often rough, above all where it was found with X-rays, which hardly see H and put it too near the atom that it is bonded to.", "Measured: volume 11.16 Å³/atom (293 K, diffraction)."], "notes_on_the_results": {"notes": ["DFT reaches this structure both by itself and after a learned potential has taken the relaxation's first steps. No distortion of lower symmetry was looked for, except any that an order of spins or orbitals brings, so the crystal may be unstable against one.", "Its volume ends 5% smaller than in the measured structure from which it began.", "The relaxed crystal is itself among the listed phases, and the Materials Project or the COD lists a sample in its space group.", "No moments survive from a start with parallel spins.", "The band gap is direct, at the zone-boundary point k = (0.5, 0, 0.5). Here k is in the reciprocal axes of the conventional cell."]}, "run_times": {"relaxation_and_ground_state": ["The learned potential PET-MAD, first guess at the structure, which DFT may not use (32 atoms): 17 s on 4 vCPUs (Intel Xeon).", "r²SCAN+rVV10 single point, 3 runs (32 atoms): from 11 s (30 k-points, spin-polarised) to 14 s (128 k-points) on 16 vCPUs (AMD EPYC), summing to 37 s.", "r²SCAN+rVV10 relaxation, 2 runs (32 atoms, 11 steps): 19 s (24 k-points) and 21 s (30 k-points) on 16 vCPUs (AMD EPYC).", "r²SCAN+rVV10 single point with band energies, 3 runs (32 atoms, 30 k-points): from 7 s (bands at 15 k-points) to 21 s (bands at 130 k-points) on 16 vCPUs (AMD EPYC), summing to 39 s.", "Together these used 32 vCPU-minutes."]}}